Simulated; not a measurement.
{"formula": "Ti4CoPd", "space_group": "P4/mmm", "property": "magnetic ground state among collinear orders", "method": {"name": "r²SCAN", "program": "dft", "known_error": "On metals of V to Ni other than oxides and halides in our tests, it told rightly whether a magnet has a net moment or is an antiferromagnet in 82 of 96, made strong magnets' net moments 14% too large on average, and gave moments to 13 of 22 that have no magnetic order. Its competing phases and elements may have used any of our builds. Put on one zero, their energies agreed within 0.13 meV per atom in nine of ten, but about one magnetic run in fifty ended in another state."}, "notes": ["The moments are spins alone, and a site's is that within a sphere whose radius is about 0.4 of its atom's shortest bond.", "A label such as Ti2 counts that element's sites, in the structure's order.", "The polarisation is averaged over about 0.1 eV.", "Moments that are too large can reverse the polarisation's sign, as they do in iron.", "r²SCAN puts the magnetic metals Cr, Fe and Co too low in energy beside many of their compounds, so one that has been made can seem unstable, most of all where that element is among its competing phases.", "In our tests r²SCAN made most magnetic metals' net moments too large, a few by over half. A weak moment can be several times too large, and even a large one may not be real."], "caution": "Some of these results are doubtful; see the notes after them.", "structure": {"cell": {"a": 3.03, "c": 9.906}, "sites": [["Ti", "2g", 0, 0, 0.3291], ["Ti", "2h", 0.5, 0.5, 0.1494], ["Co", "1a", 0, 0, 0], ["Pd", "1d", 0.5, 0.5, 0.5]], "relaxed_in": "r²SCAN", "starting_structure": "a calculated one from the Open Quantum Materials Database"}, "values": {"magnetic_order": "ferromagnetic", "kind_of_order_is_decided_in_this_method": false, "net_moment_μB_per_formula_unit": 0.57, "magnetisation_T": 0.073, "site_moments_μB": {"Ti2": -0.18, "Co": 1.26}, "spin_polarisation_at_fermi_level_percent": 5, "list_of_orders": [{"order": "parallel spins", "energy_meV_per_magnetic_atom": 0}, {"order": "spins opposed in none of the Co–Co pairs at 3.03 Å, none at 4.29 Å and all at 9.91 Å", "energy_meV_per_magnetic_atom": 4.5}, {"order": "spins opposed in 1/4 of the Co–Co pairs at 3.03 Å, half at 4.29 Å and none at 9.91 Å", "energy_meV_per_magnetic_atom": 52}, {"order": "spins opposed in half of the Co–Co pairs at 3.03 Å, all at 4.29 Å and all at 9.91 Å", "energy_meV_per_magnetic_atom": 60}, {"order": "spins opposed in all of the Co–Co pairs at 3.03 Å, none at 4.29 Å and all at 9.91 Å", "energy_meV_per_magnetic_atom": 115}]}, "ground_state": {"method": "r²SCAN", "program": "dft", "energy_above_hull_meV_per_atom": 9}, "notes_on_the_results": {"notes": ["By their coarse meshes of k-points, the list's energies can be several meV off.", "The magnetic order is undecided, since the lowest states are too close to rank with confidence. One of them has opposed spins and no net moment, and the values are for another.", "This is the lowest state found from nine collinear starts. The list's distances and energies, per Co, are from rougher runs with fewer k-points, on the structure relaxed from parallel spins. With the full k-points, and relaxed only where that promised a gain, the best other state lies 0.3 meV per Co higher. The list leaves out further states, from +61 up."]}}